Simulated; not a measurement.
{"formula": "CaAuInAl", "space_group": "Amm2", "property": "relaxed structure and formation energy", "method": {"name": "r²SCAN", "program": "our DFT code", "known_error": "On alloys and other crystals with few anions or none in our tests, it missed measured formation enthalpies by 0.05 eV per atom and volumes by 1.5% on average. Its competing phases and elements may have used any of our builds. Put on one zero, their energies agreed within 0.13 meV per atom in nine of ten, but about one magnetic run in fifty ended in another state."}, "notes": ["A learned potential took the relaxation's first steps, and DFT finished it. No distortion of lower symmetry was looked for, except any that an order of spins or orbitals brings, so the crystal may be unstable against one.", "The values with spin–orbit coupling rest on a further run, with no atom moved. All the others leave it out. In our tests on six compounds, our DFT code and VASP differed by 0.01 eV per atom on average in the coupling's effect on the formation energy.", "The hull is built from a list of measured and predicted phases of these elements, in the same method. Most of those were relaxed by a learned potential and then loosely by DFT, which in a few left the potential's cell as it was.", "In our tests the cohesive energies of 22 transition metals missed by 0.4 eV per atom on average, and a compound carries its elements' errors in proportion.", "The states at the Fermi level are averaged over about 0.1 eV.", "A label such as Ca1 counts that element's sites, in the structure's order.", "The formation energy is relative to fcc Ca, fcc Au, tetragonal In and fcc Al.", "Our list of phases has no other structure of this formula, so none was compared."], "values": {"formation_energy_eV_per_atom": -0.625, "energy_above_hull_meV_per_atom": 37, "cohesive_energy_eV_per_atom": 3.5, "band_gap_eV": 0.0, "states_at_fermi_level_per_eV_per_atom": 0.28, "unenhanced_sommerfeld_coefficient_mJ_per_K2_per_mol_of_atoms": 0.67, "density_g_per_cm3": 7.24, "volume_Å3_per_atom": 21.72, "magnetic_order": "none", "formation_energy_with_spin_orbit_eV_per_atom": -0.645, "band_gap_with_spin_orbit_eV": 0.0, "states_at_fermi_level_with_spin_orbit_per_eV_per_atom": 0.29, "dimensions_of_bonding": 3, "is_polar": true, "nearest_neighbours_Å": {"Au–Al": 2.64, "Au–In": 2.84, "Ca–Au": 2.92}, "neighbours": {"Ca1": "3 Au (1 at 2.92 and 2 at 3.28 Å), 4 In at 3.17 Å, 6 Al (2 at 3.29 and 4 at 3.52 Å) and 2 Ca at 3.97 Å", "Ca2": "3 Au (2 at 3.09 and 1 at 3.19 Å), 4 Al at 3.27 Å, 6 In (4 at 3.43 and 2 at 3.50 Å) and 2 Ca at 3.97 Å [2 more Au at 3.90 Å]", "Au1": "4 Al at 2.70 Å, 2 In at 2.84 Å and 3 Ca (1 at 2.92 and 2 at 3.28 Å)", "Au2": "2 Al at 2.64 Å, 4 In at 2.88 Å and 3 Ca (2 at 3.09 and 1 at 3.19 Å)", "In": "3 Au (1 at 2.84 and 2 at 2.88 Å), 1 In at 2.96 Å, 3 Al (1 at 3.03 and 2 at 3.37 Å) and 5 Ca (2 at 3.17, 2 at 3.43 and 1 at 3.50 Å)", "Al": "3 Au (1 at 2.64 and 2 at 2.70 Å), 1 Al at 2.78 Å, 3 In (1 at 3.03 and 2 at 3.37 Å) and 5 Ca (2 at 3.27, 1 at 3.29 and 2 at 3.52 Å)"}, "lowest_mixture_of_other_formulas": [{"formula": "Ca4Au9Al13", "space_group": "P-6m2", "share_of_atoms": 0.382, "formation_energy_eV_per_atom": -0.639, "structure_is_by_analogy": true}, {"formula": "CaIn2", "space_group": "P6_3/mmc", "share_of_atoms": 0.265, "formation_energy_eV_per_atom": -0.594, "structure_is_from": "the Materials Project"}, {"formula": "CaAuIn", "space_group": "Pnma", "share_of_atoms": 0.221, "formation_energy_eV_per_atom": -0.765, "structure_is_from": "the Materials Project"}, {"formula": "Ca2Au3Al4", "space_group": "Pnma", "share_of_atoms": 0.132, "formation_energy_eV_per_atom": -0.687, "structure_is_by_analogy": true}], "energy_above_that_mixture_meV_per_atom": 37}, "structure": {"cell": {"a": 7.308, "b": 4.467, "c": 10.647}, "sites": [["Ca", "2a", 0, 0, 0], ["Ca", "2b", 0.5, 0, 0.1466], ["Au", "2a", 0, 0, 0.274], ["Au", "2b", 0.5, 0, 0.8467], ["In", "4c", 0.2978, 0, 0.445], ["Al", "4c", 0.1905, 0, 0.7195]], "relaxed_in": "r²SCAN", "before_relaxation": {"source": "a calculated one from the Open Quantum Materials Database", "space_group": "Amm2", "cell": {"a": 7.341, "b": 4.505, "c": 10.706}, "sites": [["Ca", "2a", 0, 0, 0], ["Ca", "2b", 0.5, 0, 0.1501], ["Au", "2a", 0, 0, 0.2747], ["Au", "2b", 0.5, 0, 0.8489], ["In", "4c", 0.2968, 0, 0.4489], ["Al", "4c", 0.1908, 0, 0.7198]]}}, "notes_on_the_results": {"notes": ["No moments survive from a start with parallel spins."]}, "run_times": {"relaxation_and_ground_state": ["The learned potential PET-MAD, first guess at the structure, which DFT may not use (8 atoms): 10 s on 4 vCPUs (Intel Xeon).", "Our DFT code, r²SCAN single point, 4 runs (8 atoms): from 10 s (72 k-points, spin-polarised) to 17 s (540 k-points) on 4 vCPUs, summing to 53 s.", "Our DFT code, r²SCAN relaxation, 2 runs (8 atoms): 10 s (540 k-points, 4 steps) and 12 s (240 k-points, 6 steps) on 16 vCPUs (AMD EPYC).", "Our DFT code, r²SCAN single point with band energies (8 atoms, 300 k-points, bands at 244 k-points): 20 s on 16 vCPUs (AMD EPYC).", "Our DFT code, r²SCAN single point with density of states (8 atoms, 108 k-points, 864-point k-mesh for the density of states): 32 s on 4 vCPUs (Intel Xeon).", "Our DFT code, r²SCAN+SOC single point with density of states (8 atoms, 108 k-points, 864-point k-mesh for the density of states): 35 s on 16 vCPUs (AMD EPYC).", "Together these used 27 vCPU-minutes."]}}